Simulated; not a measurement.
{"formula": "UO2", "space_group": "Fm-3m", "property": "Bader charges", "method": {"name": "r²SCAN+U (U = 1 eV on uranium), with Bader's analysis of the density", "program": "our DFT code", "known_error": "In our tests on over 100 crystals, our DFT code's and VASP's mean charges of an element differed by 0.01 e in the median, and by about 0.3 e at most, in perchlorates, where our DFT code's match a calculation with all the electrons."}, "notes": ["A Bader charge is not an oxidation state: in a salt it's usually smaller, and in an alloy it also counts how the atoms share the space.", "Our own script averages the atoms' charges, and gives any maximum of the density on a bond between two like atoms of a non-metal or metalloid to those atoms.", "The values leave out spin–orbit coupling.", "The remaining notes are on the crystal's structure and ground state.", "A real form can lie above another if it is made at high pressure or temperature. DFT can also misrank two forms, as r²SCAN puts rutile above anatase, and hcp Co above bcc.", "The ground state's moments on uranium are the spins alone, without the orbital moments that spin–orbit coupling brings. The real moments on uranium, and their order, may be quite different, or they may vanish.", "An order of f orbitals can distort a crystal far more here than it really does.", "In our tests on UO₂, CeO₂ and CeF₃, the gap in r²SCAN+U was about 1 to 3 eV too narrow (against the measured gaps in Chen and Kaltsoyannis, J. Phys. Chem. C 126, 11426, 2022; Lukens et al., Chemical Science, 2023; and Itoh et al., Journal of Luminescence, 2009).", "r²SCAN+U can choose the wrong magnetic order, or give one to a crystal that really has none."], "caution": "The crystal's structure or ground state is in some doubt; see the notes after the results.", "values": {"mean_charges_e": {"U": 2.63, "O": -1.32}, "mean_basin_volumes_Å3": {"U": 16.1, "O": 12.5}}, "structure": {"cell": {"a": 5.486}, "sites": [["U", "4a", 0, 0, 0], ["O", "8c", 0.25, 0.25, 0.25]], "relaxed_in": "r²SCAN+U (U = 1 eV on uranium)", "starting_structure": "a measured one from the Crystallography Open Database"}, "ground_state": {"method": "r²SCAN+U", "program": "our DFT code", "energy_above_hull_meV_per_atom": 14, "magnetic_order": "antiferromagnetic"}, "notes_on_the_results": {"notes": ["The remaining notes are on the crystal's structure and ground state.", "The crystal lies 14 meV per atom above another structure of this formula, one from our own calculations in space group Cmce.", "An order of the f orbitals strains the crystal by up to 2.7% and shifts atoms by up to 0.01 Å, which is averaged out in the structure that is given."]}, "run_times": {"this_property": ["Our DFT code, r²SCAN+U single point with Bader charges (6 atoms, 500 k-points, spin-polarised): 28 s on 4 vCPUs (AMD EPYC)."]}}